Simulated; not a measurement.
{"material": "Ge/Si₀.₂₁₈₇₅Ge₀.₇₁₈₇₅Sn₀.₀₆₂₅ on Ge(110)", "family": "junctions of silicon, germanium and tin", "design": {"substrate": "Ge", "face": "110", "first": "Ge", "second": "Si0.21875Ge0.71875Sn0.0625"}, "junction": "Ge/Si₀.₂₁₈₇₅Ge₀.₇₁₈₇₅Sn₀.₀₆₂₅ on Ge(110)", "substrate": "Ge", "face": "110", "method": "VASP. Each layer is strained to the substrate's lattice and relaxed in r²SCAN+rVV10. Its band edges are HSE06's, plus the shift that spin–orbit coupling gives the valence edge in r²SCAN. A superlattice of the two, relaxed in r²SCAN, lines them up. An alloy's conduction edge is the centre of its lowest unfolded valley. Its valence edge comes from the centre of its cell's three top levels, split again by the standard three-band formula, with its parents' calculated splitting under this strain and the cell's own strength of spin–orbit coupling.", "check_against_measurements": {"summary": "Against 19 measured junctions on (001), the barrier for holes missed by 0.10 eV on average, which passed narrowly. Most were measured by only one laboratory each, 17 have pure silicon as one side, and only three differ in tin, by up to 10%. The four barriers for electrons all join silicon to alloys with at most 35% germanium, so those in germanium-rich or tin alloys are unchecked, as are junctions of germanium with its tin alloys, the (110) face and the gaps.", "properties": {"barrier for holes": {"bar": "met", "least_change_taken_as_resolved": "0.2 eV"}, "barrier for electrons": {"bar": "missed, with only four measured junctions against the six needed, though those were 0.05 eV off on average", "least_change_taken_as_resolved": "0.2 eV"}}}, "limits": "The atoms are at rest and the interfaces abrupt. Each layer is taken as coherent and uniform, whether or not it could be grown so. This method's gaps are mostly too small, by up to about 0.3 eV in cubic III–V compounds, 0.5 in cubic II–VI ones and 0.9 in ZnO, so it can close a narrow gap that is really open. Against the centre of the top levels in cells of 256 atoms, in r²SCAN without spin–orbit coupling, an alloy's valence edge was mostly within 0.04 eV, but up to 0.12 too low in alloys of very unlike anions, whose highest, partly localised level lay up to 0.18 above it. The small cell also mixes the valleys, so the conduction edge can lie 0.3 eV above the cell's lowest level, and is then uncertain by about 0.1.", "definition": "A barrier is the step in energy that a carrier meets in passing from the first layer into the second, as the mean of the superlattice's two interfaces. For electrons it is the second layer's conduction edge less the first's, and for holes the first layer's valence edge less the second's.", "barriers_eV": {"HSE06": {"electrons": 0.055, "holes": 0.082}, "HSE06 with spin–orbit coupling": {"electrons": 0.055, "holes": 0.087}}, "alignment_as_calculated": "of type I, with both carriers in the first layer, though its smaller barrier is near enough to zero for the method's error to change the type", "first_layer": {"material": "Ge", "cell": "four atoms", "unstrained_a_by_Vegards_law_A": 5.65, "mean_strain_in_plane_percent": 0.0, "strain_along_growth_axis_percent": -0.0, "mean_tensile_stress_in_plane_GPa": -0.1, "mean_bond_lengths_A": {"Ge–Ge": 2.447}, "band_gap_eV": {"HSE06": 0.812, "HSE06 with spin–orbit coupling": 0.716}, "HSE06_valleys_above_conduction_edge_eV": {"L": [-0.0, -0.0, 0.0, 0.0], "Γ": [0.09], "Δ": [0.24, 0.24, 0.24], "X": [0.44, 0.44, 0.44]}, "r2SCAN_splitting_of_top_two_valence_bands_eV": 0.0, "structure_before_relaxing": {"cell_A": [[3.995, 0.0, 0.0], [0.0, 5.65, 0.0], [0.0, 0.0, 3.995]], "symbols": ["Ge", "Ge", "Ge", "Ge"], "positions_A": [[0.0, 0.0, 0.999], [0.0, 1.412, 2.996], [1.998, 2.825, 2.996], [1.998, 4.238, 0.999]]}, "structure_after_relaxing": {"cell_A": [[3.995, 0.0, 0.0], [0.0, 5.65, 0.0], [0.0, 0.0, 3.995]], "symbols": ["Ge", "Ge", "Ge", "Ge"], "positions_A": [[0.0, 0.0, 0.999], [0.0, 1.412, 2.996], [1.998, 2.825, 2.996], [1.998, 4.238, 0.999]]}}, "second_layer": {"material": "Si0.21875Ge0.71875Sn0.0625", "cell": "one special quasirandom structure of 32 atoms", "unstrained_a_by_Vegards_law_A": 5.658, "mean_strain_in_plane_percent": -0.14, "strain_along_growth_axis_percent": -0.06, "mean_tensile_stress_in_plane_GPa": -0.2, "mean_bond_lengths_A": {"Ge–Ge": 2.448, "Ge–Sn": 2.579, "Si–Ge": 2.413, "Si–Si": 2.365, "Si–Sn": 2.542}, "band_gap_eV": {"HSE06": 0.949, "HSE06 with spin–orbit coupling": 0.858}, "HSE06_valleys_above_conduction_edge_eV": {"Δ": [0.04, 0.04, 0.0], "L": [0.0, 0.03, 0.01, 0.04], "X": [0.14, 0.11, 0.08], "Γ": [0.38]}, "splitting_of_top_two_valence_bands_from_its_parents_under_this_strain_eV": 0.013, "small_cells_own_highest_level_above_the_valence_edge_eV": 0.015, "structure_before_relaxing": {"cell_A": [[7.99, 0.0, 0.0], [0.0, 11.3, 0.0], [0.0, 0.0, 8.008]], "symbols": ["Ge", "Ge", "Ge", "Si", "Ge", "Si", "Ge", "Ge", "Ge", "Si", "Si", "Si", "Ge", "Si", "Ge", "Ge", "Ge", "Ge", "Ge", "Sn", "Ge", "Ge", "Ge", "Ge", "Si", "Ge", "Ge", "Ge", "Ge", "Ge", "Sn", "Ge"], "positions_A": [[0.0, 0.0, 1.001], [0.0, 1.412, 3.003], [1.998, 2.825, 3.003], [1.998, 4.238, 1.001], [0.0, 0.0, 5.005], [0.0, 1.412, 7.007], [1.998, 2.825, 7.007], [1.998, 4.238, 5.005], [0.0, 5.65, 1.001], [0.0, 7.062, 3.003], [1.998, 8.475, 3.003], [1.998, 9.888, 1.001], [0.0, 5.65, 5.005], [0.0, 7.062, 7.007], [1.998, 8.475, 7.007], [1.998, 9.888, 5.005], [3.995, 0.0, 1.001], [3.995, 1.412, 3.003], [5.993, 2.825, 3.003], [5.993, 4.238, 1.001], [3.995, 0.0, 5.005], [3.995, 1.412, 7.007], [5.993, 2.825, 7.007], [5.993, 4.238, 5.005], [3.995, 5.65, 1.001], [3.995, 7.062, 3.003], [5.993, 8.475, 3.003], [5.993, 9.888, 1.001], [3.995, 5.65, 5.005], [3.995, 7.062, 7.007], [5.993, 8.475, 7.007], [5.993, 9.888, 5.005]]}, "structure_after_relaxing": {"cell_A": [[7.99, 0.0, 0.0], [0.0, 11.3, 0.0], [0.0, 0.0, 7.997]], "symbols": ["Ge", "Ge", "Ge", "Si", "Ge", "Si", "Ge", "Ge", "Ge", "Si", "Si", "Si", "Ge", "Si", "Ge", "Ge", "Ge", "Ge", "Ge", "Sn", "Ge", "Ge", "Ge", "Ge", "Si", "Ge", "Ge", "Ge", "Ge", "Ge", "Sn", "Ge"], "positions_A": [[0.045, 0.016, 0.991], [0.04, 1.417, 3.002], [1.997, 2.862, 2.967], [2.01, 4.251, 1.013], [0.042, 0.023, 5.007], [0.03, 1.391, 6.994], [1.972, 2.838, 7.029], [1.987, 4.216, 4.986], [0.137, 5.731, 1.021], [0.051, 7.11, 3.004], [1.968, 8.498, 2.983], [1.983, 9.86, 1.023], [0.032, 5.682, 4.979], [0.113, 7.008, 6.992], [1.97, 8.49, 7.011], [1.988, 9.851, 4.972], [3.948, -0.02, 1.02], [3.956, 1.413, 3.005], [5.995, 2.757, 3.072], [5.983, 4.275, 0.995], [3.954, -0.012, 4.978], [3.97, 1.383, 6.991], [6.025, 2.73, 6.922], [6.01, 4.24, 4.999], [3.86, 5.681, 1.017], [3.942, 7.088, 2.981], [6.021, 8.458, 2.99], [6.003, 9.958, 1.08], [3.971, 5.628, 4.985], [3.875, 6.987, 7.018], [6.007, 8.437, 7.005], [6.001, 9.953, 4.918]]}}, "superlattice_before_relaxing": {"cell_A": [[7.99, 0.0, 0.0], [0.0, 11.3, 0.0], [0.0, 0.0, 31.974]], "symbols": ["Ge", "Ge", "Ge", "Ge", "Ge", "Ge", "Ge", "Ge", "Ge", "Ge", "Ge", "Ge", "Ge", "Ge", "Ge", "Ge", "Ge", "Ge", "Ge", "Ge", "Ge", "Ge", "Ge", "Ge", "Ge", "Ge", "Ge", "Ge", "Ge", "Ge", "Ge", "Ge", "Ge", "Ge", "Ge", "Ge", "Ge", "Ge", "Ge", "Ge", "Ge", "Ge", "Ge", "Ge", "Ge", "Ge", "Ge", "Ge", "Ge", "Ge", "Ge", "Ge", "Ge", "Ge", "Ge", "Ge", "Ge", "Ge", "Ge", "Ge", "Ge", "Ge", "Ge", "Ge", "Ge", "Ge", "Ge", "Si", "Ge", "Si", "Ge", "Ge", "Ge", "Si", "Si", "Si", "Ge", "Si", "Ge", "Ge", "Ge", "Ge", "Ge", "Sn", "Ge", "Ge", "Ge", "Ge", "Si", "Ge", "Ge", "Ge", "Ge", "Ge", "Sn", "Ge", "Ge", "Ge", "Ge", "Si", "Ge", "Si", "Ge", "Ge", "Ge", "Si", "Si", "Si", "Ge", "Si", "Ge", "Ge", "Ge", "Ge", "Ge", "Sn", "Ge", "Ge", "Ge", "Ge", "Si", "Ge", "Ge", "Ge", "Ge", "Ge", "Sn", "Ge"], "positions_A": [[7.99, 0.0, 0.999], [7.99, 1.412, 2.996], [1.998, 2.825, 2.996], [1.998, 4.238, 0.999], [7.99, 0.0, 4.994], [7.99, 1.412, 6.992], [1.998, 2.825, 6.992], [1.998, 4.238, 4.994], [7.99, 0.0, 8.989], [7.99, 1.412, 10.987], [1.998, 2.825, 10.987], [1.998, 4.238, 8.989], [7.99, 0.0, 12.984], [7.99, 1.412, 14.982], [1.998, 2.825, 14.982], [1.998, 4.238, 12.984], [7.99, 5.65, 0.999], [7.99, 7.062, 2.996], [1.998, 8.475, 2.996], [1.998, 9.888, 0.999], [7.99, 5.65, 4.994], [7.99, 7.062, 6.992], [1.998, 8.475, 6.992], [1.998, 9.888, 4.994], [7.99, 5.65, 8.989], [7.99, 7.062, 10.987], [1.998, 8.475, 10.987], [1.998, 9.888, 8.989], [7.99, 5.65, 12.984], [7.99, 7.062, 14.982], [1.998, 8.475, 14.982], [1.998, 9.888, 12.984], [3.995, 0.0, 0.999], [3.995, 1.412, 2.996], [5.993, 2.825, 2.996], [5.993, 4.238, 0.999], [3.995, 0.0, 4.994], [3.995, 1.412, 6.992], [5.993, 2.825, 6.992], [5.993, 4.238, 4.994], [3.995, 0.0, 8.989], [3.995, 1.412, 10.987], [5.993, 2.825, 10.987], [5.993, 4.238, 8.989], [3.995, 0.0, 12.984], [3.995, 1.412, 14.982], [5.993, 2.825, 14.982], [5.993, 4.238, 12.984], [3.995, 5.65, 0.999], [3.995, 7.062, 2.996], [5.993, 8.475, 2.996], [5.993, 9.888, 0.999], [3.995, 5.65, 4.994], [3.995, 7.062, 6.992], [5.993, 8.475, 6.992], [5.993, 9.888, 4.994], [3.995, 5.65, 8.989], [3.995, 7.062, 10.987], [5.993, 8.475, 10.987], [5.993, 9.888, 8.989], [3.995, 5.65, 12.984], [3.995, 7.062, 14.982], [5.993, 8.475, 14.982], [5.993, 9.888, 12.984], [0.045, 0.016, 16.972], [0.04, 1.417, 18.982], [1.997, 2.862, 18.947], [2.01, 4.251, 16.994], [0.042, 0.023, 20.987], [0.03, 1.391, 22.974], [1.972, 2.838, 23.01], [1.987, 4.216, 20.967], [0.137, 5.731, 17.001], [0.051, 7.11, 18.984], [1.968, 8.498, 18.964], [1.983, 9.86, 17.003], [0.032, 5.682, 20.96], [0.113, 7.008, 22.973], [1.97, 8.49, 22.992], [1.988, 9.851, 20.953], [3.948, 11.28, 17.001], [3.956, 1.413, 18.986], [5.995, 2.757, 19.052], [5.983, 4.275, 16.976], [3.954, 11.288, 20.959], [3.97, 1.383, 22.971], [6.025, 2.73, 22.903], [6.01, 4.24, 20.979], [3.86, 5.681, 16.997], [3.942, 7.088, 18.962], [6.021, 8.458, 18.971], [6.003, 9.958, 17.06], [3.971, 5.628, 20.966], [3.875, 6.987, 22.998], [6.007, 8.437, 22.985], [6.001, 9.953, 20.898], [0.045, 0.016, 24.969], [0.04, 1.417, 26.979], [1.997, 2.862, 26.944], [2.01, 4.251, 24.991], [0.042, 0.023, 28.984], [0.03, 1.391, 30.971], [1.972, 2.838, 31.006], [1.987, 4.216, 28.963], [0.137, 5.731, 24.998], [0.051, 7.11, 26.981], [1.968, 8.498, 26.961], [1.983, 9.86, 25.0], [0.032, 5.682, 28.957], [0.113, 7.008, 30.97], [1.97, 8.49, 30.988], [1.988, 9.851, 28.949], [3.948, 11.28, 24.997], [3.956, 1.413, 26.983], [5.995, 2.757, 27.049], [5.983, 4.275, 24.972], [3.954, 11.288, 28.955], [3.97, 1.383, 30.968], [6.025, 2.73, 30.899], [6.01, 4.24, 28.976], [3.86, 5.681, 24.994], [3.942, 7.088, 26.959], [6.021, 8.458, 26.967], [6.003, 9.958, 25.057], [3.971, 5.628, 28.962], [3.875, 6.987, 30.995], [6.007, 8.437, 30.982], [6.001, 9.953, 28.895]]}, "superlattice_after_relaxing": {"cell_A": [[7.99, 0.0, 0.0], [0.0, 11.3, 0.0], [0.0, 0.0, 31.974]], "symbols": ["Ge", "Ge", "Ge", "Ge", "Ge", "Ge", "Ge", "Ge", "Ge", "Ge", "Ge", "Ge", "Ge", "Ge", "Ge", "Ge", "Ge", "Ge", "Ge", "Ge", "Ge", "Ge", "Ge", "Ge", "Ge", "Ge", "Ge", "Ge", "Ge", "Ge", "Ge", "Ge", "Ge", "Ge", "Ge", "Ge", "Ge", "Ge", "Ge", "Ge", "Ge", "Ge", "Ge", "Ge", "Ge", "Ge", "Ge", "Ge", "Ge", "Ge", "Ge", "Ge", "Ge", "Ge", "Ge", "Ge", "Ge", "Ge", "Ge", "Ge", "Ge", "Ge", "Ge", "Ge", "Ge", "Ge", "Ge", "Si", "Ge", "Si", "Ge", "Ge", "Ge", "Si", "Si", "Si", "Ge", "Si", "Ge", "Ge", "Ge", "Ge", "Ge", "Sn", "Ge", "Ge", "Ge", "Ge", "Si", "Ge", "Ge", "Ge", "Ge", "Ge", "Sn", "Ge", "Ge", "Ge", "Ge", "Si", "Ge", "Si", "Ge", "Ge", "Ge", "Si", "Si", "Si", "Ge", "Si", "Ge", "Ge", "Ge", "Ge", "Ge", "Sn", "Ge", "Ge", "Ge", "Ge", "Si", "Ge", "Ge", "Ge", "Ge", "Ge", "Sn", "Ge"], "positions_A": [[8.007, 0.053, 0.977], [7.999, 1.42, 3.006], [1.994, 2.829, 3.03], [1.988, 4.187, 1.006], [7.988, -0.009, 4.993], [7.993, 1.413, 6.988], [1.997, 2.833, 6.998], [1.998, 4.259, 5.007], [7.992, 0.006, 8.995], [7.987, 1.419, 10.993], [1.996, 2.828, 11.001], [1.996, 4.24, 9.002], [8.002, 0.001, 12.989], [8.026, 1.396, 14.999], [2.003, 2.871, 15.035], [1.999, 4.238, 13.002], [8.01, 5.632, 0.965], [7.99, 7.062, 2.969], [1.995, 8.479, 2.981], [1.986, 9.883, 0.972], [7.986, 5.663, 4.985], [7.99, 7.069, 6.993], [1.998, 8.48, 6.995], [1.999, 9.884, 4.989], [7.99, 5.653, 8.992], [7.984, 7.057, 11.002], [1.997, 8.462, 10.996], [1.997, 9.887, 9.0], [7.994, 5.651, 13.012], [8.019, 7.098, 14.997], [2.0, 8.537, 15.012], [2.001, 9.892, 12.979], [3.974, 0.022, 1.002], [3.984, 1.422, 3.005], [5.995, 2.825, 2.999], [6.004, 4.222, 0.994], [3.996, -0.003, 4.996], [3.992, 1.414, 6.992], [5.992, 2.825, 6.981], [5.991, 4.244, 4.99], [3.993, 0.005, 8.996], [3.999, 1.424, 10.99], [5.994, 2.84, 10.966], [5.994, 4.242, 8.971], [3.984, 0.005, 12.982], [3.965, 1.387, 14.997], [5.993, 2.744, 14.906], [5.992, 4.23, 12.972], [3.978, 5.6, 0.996], [3.994, 7.061, 2.974], [5.994, 8.482, 3.025], [6.0, 9.972, 1.1], [3.998, 5.667, 4.992], [3.995, 7.068, 7.0], [5.992, 8.478, 7.02], [5.991, 9.878, 5.026], [3.995, 5.651, 8.997], [4.002, 7.059, 11.003], [5.994, 8.483, 11.002], [5.993, 9.895, 9.007], [3.993, 5.652, 13.012], [3.962, 7.076, 15.015], [5.986, 8.463, 14.983], [5.99, 9.894, 12.999], [0.031, -0.036, 16.996], [0.034, 1.41, 18.975], [2.002, 2.862, 18.917], [2.022, 4.299, 16.986], [0.045, 0.032, 20.99], [0.028, 1.391, 22.978], [1.971, 2.832, 23.001], [1.986, 4.2, 20.953], [0.12, 5.745, 17.033], [0.053, 7.109, 19.008], [1.971, 8.495, 18.981], [1.994, 9.862, 17.031], [0.037, 5.675, 20.968], [0.115, 7.003, 22.972], [1.97, 8.486, 22.991], [1.987, 9.854, 20.959], [3.966, 11.258, 16.999], [3.965, 1.404, 18.978], [5.994, 2.757, 19.05], [5.973, 4.287, 16.979], [3.954, 11.29, 20.958], [3.972, 1.382, 22.971], [6.025, 2.731, 22.915], [6.012, 4.235, 20.985], [3.877, 5.731, 16.998], [3.943, 7.09, 18.982], [6.021, 8.447, 18.942], [5.998, 9.874, 16.964], [3.968, 5.615, 20.966], [3.876, 6.983, 22.989], [6.01, 8.435, 22.954], [6.004, 9.96, 20.863], [0.044, 0.011, 24.964], [0.042, 1.411, 26.974], [1.997, 2.859, 26.928], [2.01, 4.248, 24.976], [0.03, 0.021, 28.98], [-0.003, 1.405, 30.956], [1.967, 2.793, 30.953], [1.985, 4.216, 28.944], [0.137, 5.727, 24.993], [0.056, 7.113, 26.964], [1.966, 8.508, 26.95], [1.982, 9.86, 24.992], [0.028, 5.682, 28.927], [0.085, 6.97, 30.952], [1.967, 8.426, 30.961], [1.983, 9.842, 28.954], [3.949, 11.275, 24.991], [3.952, 1.402, 26.981], [5.993, 2.743, 27.074], [5.981, 4.271, 24.994], [3.962, 11.281, 28.959], [3.998, 1.407, 30.954], [6.024, 2.81, 30.973], [6.008, 4.25, 28.989], [3.857, 5.68, 24.983], [3.934, 7.091, 26.939], [6.02, 8.448, 26.949], [6.003, 9.95, 25.037], [3.971, 5.628, 28.932], [3.911, 6.975, 30.961], [6.018, 8.455, 30.986], [6.003, 9.944, 28.878]]}, "run_times": ["r²SCAN+rVV10 relaxation of a strained layer in VASP, 2 runs (4 to 32 atoms): 65 to 2,684 s each on 16 vCPUs (AMD EPYC, Intel Xeon).", "r²SCAN and HSE06 levels of a strained layer in VASP, 2 runs (4 to 32 atoms): 246 to 3,924 s each on 16 vCPUs (AMD EPYC, Intel Xeon).", "r²SCAN levels of a strained layer, without and with spin–orbit coupling, in VASP, 2 runs (4 to 32 atoms): 62 to 557 s each on 16 vCPUs (AMD EPYC, Intel Xeon).", "r²SCAN relaxation of the superlattice in VASP (128 atoms): 1,830 s on 60 vCPUs (AMD EPYC)."]}